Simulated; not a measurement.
{"formula": "Ga2SbAs", "space_group": "P-4m2", "property": "band gap under pressure", "method": {"name": "r²SCAN+rVV10, from cells of slightly less and more volume with the shape and atoms relaxed, at 0 K", "program": "dft", "known_error": "In our tests of r²SCAN on nine mostly stiff crystals without moments, the gap's dE/d ln V was on average 1.0 eV from the measured one and its dE/dP 7 meV per GPa, though a soft crystal's error per GPa can be many times that."}, "notes": ["The remaining notes are on the crystal's structure and ground state.", "The ground state's two gaps alone don't show whether spin–orbit coupling has inverted the bands.", "With spin–orbit coupling a gap in r²SCAN+rVV10 is usually too narrow, unless the bands are inverted, so it needn't be nearer the real one than the gap without."], "caution": "Some of these results are doubtful; see the notes after them.", "structure": {"cell": {"a": 4.157, "c": 5.88}, "sites": [["Ga", "2g", 0, 0.5, 0.2672], ["Sb", "1a", 0, 0, 0], ["As", "1c", 0.5, 0.5, 0.5]], "relaxed_in": "r²SCAN+rVV10", "starting_structure": "an ordered model of a disordered alloy, made by putting other elements into a structure from the Materials Project or the Crystallography Open Database and relaxing it with the learned potential PET-OMat"}, "values": {"gap_slope_with_pressure_meV_per_GPa": 71.5, "gap_slope_with_log_volume_eV": -4.57, "least_direct_gap_slope_with_log_volume_eV": -4.57, "hydrostatic_bulk_modulus_GPa": 63.8}, "ground_state": {"method": "r²SCAN+rVV10", "program": "dft", "energy_above_hull_meV_per_atom": 35, "band_gap_eV": 0.3, "band_gap_with_spin_orbit_eV": 0.12, "magnetic_order": "none"}, "notes_on_the_results": {"notes": ["With 1% less and more volume (steps of 0.01 in ln V), and the shape and atoms relaxed, the pressure changes by +0.65 and −0.62 GPa, which is a bulk modulus of 63.8 GPa. Each 1% of volume changes a by 0.34% and c by 0.32%.", "The r²SCAN+rVV10 gap changes by +44 meV when squeezed and by −47 meV when stretched, so dE/d ln V is −4.57 eV and dE/dP is 71.5 meV per GPa.", "The gap stays direct, so the least direct gap has nearly the same slope.", "Spin–orbit coupling more than halves the gap in r²SCAN+rVV10, so these values, which leave it out, may be far off.", "The remaining notes are on the crystal's structure and ground state.", "In r²SCAN+rVV10, a gap as narrow as this crystal's is often half the real one, or less."]}, "run_times": {"this_property": ["r²SCAN+rVV10 relaxation in a fixed cell, 5 runs (4 atoms, 392 k-points): from 8 s (1 step) to 12 s (3 steps) on 4 vCPUs (AMD EPYC), summing to 47 s.", "r²SCAN+rVV10 single point with band energies, 3 runs (4 atoms, 216 k-points, bands at 64 k-points): 7 to 8 s each on 4 vCPUs (AMD EPYC), summing to 23 s.", "Together these used 4.7 vCPU-minutes."]}}